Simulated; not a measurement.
{"material": "amorphous La₀.₆Hf₀.₄O₁.₇ on GaN", "family": "amorphous insulators on GaN and silicon carbide", "design": {"channel": "GaN", "host": "La", "guest": "Hf", "share": 0.4, "nitrogen": 0}, "what": "one cell of amorphous La₀.₆Hf₀.₄O₁.₇", "formula": "Hf15La22O63", "method": "Quenched from the melt with the learned potential PET-MAD, which also gave the vibrations, and relaxed with its cell in r²SCAN (our DFT code). The gap with vibrations is from one snapshot, so its difference from the gap at rest is noisy. A gap is at Γ. It passes over one filled level for every 20 anions, and up to as many empty ones that are spread over fewer than ten atoms. The optical permittivity is from r²SCAN in VASP.", "check_against_measurements": {"summary": "Barriers for holes were compared with 18 photoemission values from three groups, mostly of simple oxides on GaN. A change of insulator within one group's values was 0.63 eV off, against 1.03 eV for predicting no change, but among the metal oxides alone it was hardly better than predicting no change. Barriers for electrons failed the same check (1.6 eV off, no better than no change), and oxynitrides, the interface's own dipole and the other properties are unchecked.", "properties": {"barrier for holes": {"bar": "missed, with an error in a change of 0.63 eV, where 0.5 was allowed and predicting no change gives 1.03", "least_change_taken_as_resolved": "0.65 eV"}}, "failed": {"barrier for electrons": "an error in a change of 1.63 eV, against a bar of 0.50 and 1.60 for predicting no change"}}, "known_limit": "Against 12 measured cases on GaN and SiC, ten of this method's conduction edges were within about 0.8 eV, as often high as low. MgO's was about 3 eV too low, and that of an oxide of Al and Ti 1.5 eV too high. So a change in the barrier for electrons between insulators was no better than predicting none.", "caveats": ["By our own rule, a cell is partly crystallised if its cations' strongest Bragg peak is over half a perfect crystal's. Glassy ones have 0.15 to 0.4 of it, and some lie between.", "The hybrid's gaps of these glasses can miss those of real films by about 2 eV either way. Silica's is 9.9 eV against a measured 8.9 (Afanas'ev and Stesmans, 2000), and MgO's barriers on GaN are 2.3 eV for holes and 0.1 for electrons, against a measured 1.2 and 2.8 (Supardan and colleagues, 2019)."], "quench_ps": 13.8, "partly_crystallised": false, "density_g_cm3": 7.356, "optical_permittivity_zz": 4.175, "gap_ev": {"r2scan": 4.16, "hse06": 5.188, "dielectric_dependent_pbe0": 5.847, "dielectric_dependent_pbe0_with_vibrations": 5.7}, "cations": {"Hf": {"anions_around": 6.0, "median_bond_angstrom": 2.092}, "La": {"anions_around": 7.182, "median_bond_angstrom": 2.516}}, "largest_force_left_ev_angstrom": 0.042, "structure_from_learned_potential": {"lattice_angstrom": [[11.504, 0.0, 0.0], [0.0, 11.504, 0.0], [0.0, 0.0, 11.504]], "sites_fractional": [["Hf", 0.7701, 0.8718, 0.5918], ["Hf", 0.784, 0.7253, 0.3079], ["Hf", 0.9299, 0.7677, 0.0909], ["La", 0.1365, 0.4748, 0.0056], ["La", 0.7632, 0.1729, 0.5402], ["O", 0.6152, 0.4739, 0.0793], ["O", 0.3765, 0.3438, 0.1898], ["Hf", 0.6721, 0.2103, 0.9185], ["O", 0.1277, 0.5055, 0.2294], ["O", 0.2072, 0.8381, 0.8909], ["O", 0.388, 0.6425, 0.813], ["O", 0.6975, 0.0342, 0.9734], ["O", 0.8996, 0.8444, 0.9367], ["Hf", 0.9745, 0.4828, 0.3155], ["O", 0.8868, 0.3332, 0.6485], ["O", 0.0777, 0.3052, 0.0913], ["O", 0.7826, 0.6678, 0.0645], ["O", 0.3755, 0.6947, 0.2797], ["La", 0.4574, 0.3738, 0.5222], ["O", 0.6779, 0.1405, 0.7551], ["La", 0.0004, 0.9891, 0.3315], ["O", 0.8922, 0.4339, 0.9959], ["Hf", 0.2891, 0.6085, 0.6676], ["O", 0.9203, 0.7881, 0.6669], ["La", 0.1818, 0.7074, 0.2127], ["O", 0.3155, 0.6275, 0.4984], ["La", 0.239, 0.2303, 0.8532], ["La", 0.7677, 0.5106, 0.5863], ["O", 0.1998, 0.7772, 0.6339], ["O", 0.3175, 0.8697, 0.1073], ["O", 0.6728, 0.3592, 0.5007], ["O", 0.6334, 0.6287, 0.8672], ["O", 0.6209, 0.1769, 0.3403], ["O", 0.7179, 0.2402, 0.0994], ["O", 0.8666, 0.219, 0.9138], ["La", 0.6656, 0.8268, 0.9681], ["La", 0.479, 0.4461, 0.8409], ["O", 0.5375, 0.9969, 0.2125], ["O", 0.9423, 0.1072, 0.1478], ["O", 0.457, 0.1562, 0.545], ["La", 0.1516, 0.9904, 0.034], ["O", 0.1189, 0.573, 0.6794], ["O", 0.5054, 0.4796, 0.3514], ["O", 0.4876, 0.842, 0.8523], ["O", 0.8538, 0.8159, 0.4378], ["Hf", 0.4616, 0.8359, 0.2121], ["Hf", 0.5101, 0.0562, 0.3996], ["La", 0.1004, 0.3738, 0.5862], ["O", 0.0735, 0.0655, 0.8644], ["O", 0.2731, 0.3172, 0.4643], ["La", 0.8706, 0.0253, 0.8333], ["O", 0.1578, 0.8197, 0.3943], ["O", 0.863, 0.5441, 0.7954], ["Hf", 0.9087, 0.2701, 0.0885], ["O", 0.4394, 0.8852, 0.3895], ["O", 0.8151, 0.8629, 0.1925], ["O", 0.7464, 0.5652, 0.3701], ["O", 0.7001, 0.3803, 0.8577], ["O", 0.3145, 0.4026, 0.938], ["La", 0.1802, 0.9653, 0.7234], ["La", 0.6712, 0.3773, 0.2821], ["La", 0.7404, 0.0586, 0.2013], ["O", 0.3357, 0.0596, 0.8003], ["O", 0.0582, 0.8672, 0.1643], ["O", 0.3672, 0.1275, 0.3319], ["O", 0.5421, 0.5437, 0.6471], ["Hf", 0.9002, 0.3695, 0.819], ["La", 0.4339, 0.5284, 0.155], ["La", 0.033, 0.713, 0.5187], ["La", 0.1946, 0.283, 0.2633], ["O", 0.2651, 0.1485, 0.0532], ["O", 0.0478, 0.3481, 0.3915], ["O", 0.5029, 0.2375, 0.9253], ["O", 0.1405, 0.1125, 0.3845], ["O", 0.8429, 0.0867, 0.3795], ["O", 0.6377, 0.986, 0.5276], ["O", 0.0446, 0.66, 0.0171], ["O", 0.5047, 0.7452, 0.0663], ["O", 0.0721, 0.3672, 0.8235], ["La", 0.0029, 0.6906, 0.8177], ["Hf", 0.3067, 0.818, 0.4894], ["Hf", 0.5597, 0.7149, 0.7255], ["La", 0.4422, 0.1735, 0.1202], ["O", 0.2882, 0.6293, 0.0461], ["O", 0.9477, 0.6648, 0.2574], ["O", 0.6146, 0.7589, 0.284], ["O", 0.9577, 0.5337, 0.4863], ["O", 0.3274, 0.4348, 0.6823], ["O", 0.8682, 0.3759, 0.23], ["Hf", 0.2704, 0.1426, 0.496], ["Hf", 0.3552, 0.7658, 0.9514], ["O", 0.1792, 0.1816, 0.6427], ["Hf", 0.7388, 0.5256, 0.9706], ["O", 0.68, 0.7115, 0.5826], ["La", 0.5276, 0.6575, 0.4399], ["La", 0.5114, 0.0174, 0.7164], ["O", 0.4429, 0.7781, 0.6119], ["O", 0.3006, 0.978, 0.5572], ["O", 0.865, 0.0153, 0.6334], ["O", 0.6833, 0.8618, 0.75]]}, "structure_after_r2scan": {"lattice_angstrom": [[11.462, 0.029, -0.194], [0.029, 11.667, -0.079], [-0.194, -0.079, 11.384]], "sites_fractional": [["Hf", 0.7692, 0.8706, 0.5878], ["Hf", 0.7811, 0.7182, 0.2937], ["Hf", 0.9285, 0.7702, 0.0896], ["La", 0.1305, 0.4748, 0.0038], ["La", 0.7599, 0.1717, 0.5445], ["O", 0.608, 0.4769, 0.0747], ["O", 0.3896, 0.3344, 0.1967], ["Hf", 0.6688, 0.2148, 0.9157], ["O", 0.1369, 0.5046, 0.2238], ["O", 0.1996, 0.8327, 0.8863], ["O", 0.3918, 0.6425, 0.8126], ["O", 0.6893, 0.0387, 0.973], ["O", 0.8877, 0.8378, 0.9355], ["Hf", 0.9848, 0.4824, 0.3116], ["O", 0.885, 0.3305, 0.646], ["O", 0.0774, 0.3041, 0.0878], ["O", 0.7822, 0.6615, 0.094], ["O", 0.3785, 0.6911, 0.2729], ["La", 0.4613, 0.3741, 0.5197], ["O", 0.6779, 0.1408, 0.7535], ["La", 0.0, 0.9891, 0.3311], ["O", 0.8926, 0.4353, 0.9966], ["Hf", 0.2903, 0.6134, 0.6625], ["O", 0.9239, 0.79, 0.6622], ["La", 0.1814, 0.7078, 0.2108], ["O", 0.3096, 0.6353, 0.4919], ["La", 0.2407, 0.2281, 0.8632], ["La", 0.7724, 0.5116, 0.5831], ["O", 0.1987, 0.7815, 0.6328], ["O", 0.3157, 0.8676, 0.1043], ["O", 0.6749, 0.3583, 0.4969], ["O", 0.6449, 0.6361, 0.8727], ["O", 0.6147, 0.1762, 0.3351], ["O", 0.7153, 0.2429, 0.0989], ["O", 0.8638, 0.2209, 0.9135], ["La", 0.6613, 0.8324, 0.9747], ["La", 0.476, 0.4492, 0.8419], ["O", 0.5382, 0.9912, 0.2116], ["O", 0.9411, 0.1122, 0.1521], ["O", 0.4627, 0.1561, 0.5468], ["La", 0.1559, 0.9876, 0.0342], ["O", 0.1225, 0.5766, 0.6789], ["O", 0.5049, 0.4809, 0.3526], ["O", 0.4871, 0.8416, 0.8522], ["O", 0.8464, 0.813, 0.4327], ["Hf", 0.4603, 0.8332, 0.2123], ["Hf", 0.5108, 0.0538, 0.3979], ["La", 0.1044, 0.3746, 0.5887], ["O", 0.0675, 0.0616, 0.8666], ["O", 0.2762, 0.3122, 0.4675], ["La", 0.8626, 0.0239, 0.8359], ["O", 0.1564, 0.8264, 0.3929], ["O", 0.8689, 0.5406, 0.7882], ["Hf", 0.9086, 0.2709, 0.0894], ["O", 0.4328, 0.8861, 0.388], ["O", 0.8134, 0.8672, 0.1881], ["O", 0.7433, 0.5679, 0.3672], ["O", 0.6959, 0.3843, 0.8608], ["O", 0.3166, 0.4047, 0.9466], ["La", 0.1728, 0.9675, 0.7225], ["La", 0.6701, 0.3772, 0.2825], ["La", 0.7399, 0.062, 0.2017], ["O", 0.3306, 0.0526, 0.8154], ["O", 0.0571, 0.8692, 0.1604], ["O", 0.3645, 0.1239, 0.3323], ["O", 0.5476, 0.5446, 0.6458], ["Hf", 0.8984, 0.3698, 0.8175], ["La", 0.424, 0.5214, 0.1525], ["La", 0.0291, 0.7147, 0.5071], ["La", 0.2021, 0.2742, 0.2609], ["O", 0.265, 0.1479, 0.0637], ["O", 0.0576, 0.3494, 0.3862], ["O", 0.4977, 0.2364, 0.9164], ["O", 0.1424, 0.1096, 0.3893], ["O", 0.8421, 0.0861, 0.3827], ["O", 0.6369, 0.9835, 0.5241], ["O", 0.0381, 0.6587, 0.0187], ["O", 0.5027, 0.7443, 0.0643], ["O", 0.0711, 0.3652, 0.822], ["La", 0.0083, 0.693, 0.8132], ["Hf", 0.3057, 0.8236, 0.4936], ["Hf", 0.5668, 0.7147, 0.7262], ["La", 0.4507, 0.1694, 0.1207], ["O", 0.2833, 0.6312, 0.038], ["O", 0.9608, 0.6673, 0.2701], ["O", 0.6134, 0.7615, 0.2861], ["O", 0.9649, 0.5298, 0.4839], ["O", 0.3292, 0.4422, 0.6772], ["O", 0.8689, 0.381, 0.2288], ["Hf", 0.2753, 0.1425, 0.5022], ["Hf", 0.3533, 0.7641, 0.9488], ["O", 0.1851, 0.1836, 0.6481], ["Hf", 0.7381, 0.5278, 0.9789], ["O", 0.683, 0.7109, 0.5863], ["La", 0.5275, 0.6589, 0.4379], ["La", 0.5065, 0.014, 0.7209], ["O", 0.4447, 0.7745, 0.6121], ["O", 0.3101, 0.9804, 0.5695], ["O", 0.8644, 0.0127, 0.636], ["O", 0.682, 0.8662, 0.7494]]}, "run_times": ["r²SCAN and HSE06 on the channel's crystal in our DFT code (4 atoms): 11 s on 16 vCPUs (Intel Xeon).", "melt, quench and vibrations of the glass with PET-MAD, 6 runs (100 atoms): 1,805 to 3,463 s each on 4 vCPUs (AMD EPYC).", "r²SCAN relaxation of the glass in our DFT code, 6 runs (100 atoms): 272 to 474 s each on 16 vCPUs (AMD EPYC, Intel Xeon).", "levels of the glass in our DFT code, once with HSE06 and twice with dielectric-dependent PBE0, 6 runs (100 atoms): 453 to 999 s each on 16 vCPUs (AMD EPYC, Intel Xeon).", "melt and quench of the insulator on the channel with PET-MAD, 10 runs (277 atoms): 908 to 1,810 s each on 16 vCPUs (AMD EPYC, Intel Xeon).", "r²SCAN relaxation of the stack in our DFT code, 10 runs (367 atoms): 410 to 1,238 s each on 16 vCPUs (AMD EPYC, Intel Xeon)."]}